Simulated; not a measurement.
{"formula": "Sr2IrCuAl4", "space_group": "Amm2", "property": "optical response and colour of a metal", "method": {"name": "r²SCAN", "program": "dft", "known_error": "In our tests on 21 metals, its reflectance near 633 nm missed the measured one by 4 percentage points in the median, but by 19 to 28 in copper, TiN and AuAl₂, and in an earlier test by 38 in VN."}, "notes": ["The spectrum is that of independent particles, without local fields or spin–orbit coupling. The free electrons' damping isn't calculated, but taken as 0.1 eV. The transitions between bands are smeared by 0.1 eV, and their lifetimes, which would smooth peaks and dips, are left out.", "A reflectance is a flat surface's at normal incidence, and the colour is that of its mirror reflection in daylight. They and ε are means over polarisations. The film is free-standing and has that mean ε, and the sunlight is AM1.5G. The sphere is far smaller than the wavelength, and a value for a range is a mean over photon energy.", "The lowest plasmon is taken as the first energy at which ε₁ rises through zero with an ε₂ under 2, or under 5 if that zero is sharp. The strongest peak of energy loss can lie far higher. Over 8 eV ε₁ often grazes zero, so the plasmon can be many eV wide, and another zero could have counted. Its energy hasn't been tested against measurement."], "values": {"unscreened_plasma_energy_of_free_electrons_eV": 3.71, "least_unscreened_plasma_energy_over_polarisations_eV": 3.05, "polarisation_of_plasmon_and_onset": "along b", "lowest_plasmon_eV": 13.17, "interband_onset_eV": null, "reflectance_percent": {"450 nm": 43, "550 nm": 45, "633 nm": 57, "650 nm": 58}, "permittivity_at_633_nm": {"ε1": -5.6, "ε2": 11}, "interband_ε2": {"0.5 eV": 71, "0.75 eV": 53, "1 eV": 26, "1.25 eV": 22, "1.5 eV": 18, "2 eV": 9.9, "3 eV": 9.9, "5 eV": 5.2}, "plasmonic_quality_−ε1/ε2_at_633_nm": 0.53, "colour_CIELAB": {"L*": 74, "a*": 9, "b*": 5, "C*": 10}, "sunlight_absorbed_by_an_opaque_piece_percent": 41, "daylight_through_a_10_nm_film_percent": 43, "width_of_hyperbolic_range_eV": 0.0, "absorption_of_a_small_sphere_in_water_um2_per_um3": {"400 to 700 nm": 24, "700 to 1350 nm": 6.4}, "mean_interband_ε2_from_800_to_2500_nm": 35}, "structure": {"cell": {"a": 7.276, "b": 4.17, "c": 11.504}, "sites": [["Sr", "2a", 0, 0, 0], ["Sr", "2b", 0.5, 0, 0.0938], ["Ir", "2a", 0, 0, 0.2682], ["Cu", "2b", 0.5, 0, 0.8225], ["Al", "4c", 0.1877, 0, 0.7303], ["Al", "4c", 0.3126, 0, 0.3665]], "relaxed_in": "r²SCAN", "starting_structure": "a calculated one from the Open Quantum Materials Database"}, "ground_state": {"method": "r²SCAN", "program": "dft", "energy_above_hull_meV_per_atom": 4, "magnetic_order": "none"}, "notes_on_the_results": {"notes": ["The free electrons' plasma energy is 3.71 eV (3.5 along a, 4.5 along b and 3.0 along c). The plasmon is given for light polarised along b, where the crystal conducts best. With the transitions between bands, the lowest plasmon lies at 13.17 eV, where that polarisation's ε₁ rises through zero and ε₂, with the free electrons' part, is 0.57.", "Up to 8 eV, the mean ε₂ of the transitions between bands has a local peak of 10 at 2.8 eV. For light polarised along b, the ε₂ of the transitions between bands is already over 1 at 0.3 eV, the lowest energy that is looked at, so no onset is given. A clear window, in which it stays under 1 just above the plasmon, is looked for only where the plasmon lies under 5 eV.", "At 633 nm, by axis, ε is −6.4 + 11i along a, −8.0 + 10i along b and −2.4 + 11i along c. Depending on the polarisation, it reflects 59% along a, 63% along b and 49% along c, a contrast of 14 points.", "The absorption of a small sphere of it in water has no strong, clear peak between 0.5 and 5 eV, but rises to 92 μm² per μm³ by 5 eV. The sphere's plasmon needs ε₁ near −3.5 and a small ε₂.", "From 2.34 eV to 5.81 eV, ε₁ is negative for one polarisation and positive for another, and that is the widest of several such stretches. But to count as hyperbolic it has to be larger in size than ε₂ in both, and no such range is 0.05 eV wide. Within that stretch it comes nearest at 4.52 eV, where ε is −3.9 + 5.2i along a, −1.5 + 5.4i along b and 1.9 + 6.0i along c."]}, "run_times": {"this_property": ["r²SCAN single point with independent-particle optics (8 atoms, 384 k-points, 101 bands, k·p interpolation between the k-points): 1.9 min on 4 vCPUs (AMD EPYC)."]}}